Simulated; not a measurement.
{"formula": "ZnSnSbP", "space_group": "Cc", "property": "surface energy and band edges", "of": {"face": "(0 0 1)", "terminations": ["ZnSn, with SbP at 1.48 Å beneath it as cut", "SbP, with ZnSn at 1.48 Å beneath it as cut"]}, "method": {"name": "r²SCAN+rVV10 on a slab", "program": "dft"}, "notes": ["The cut breaks 2.8 Sn–P (2.55 Å), 2.8 Sn–Sb (2.79 Å), 2.8 Zn–P (2.36 Å) and 2.8 Zn–Sb (2.64 Å) bonds per nm², for the two new faces together.", "The slab's two sides differ, so its energy and stress are their means, and any pair of numbers is in the order of the terminations.", "The slab is bare and stoichiometric. A learned potential (PET-OMat) chose its cut.", "The values leave out spin–orbit coupling.", "The remaining notes are on the crystal's structure and ground state.", "Without spin–orbit coupling, a narrow gap in r²SCAN+rVV10 of a compound of Sb, Te, Hg or Tl can be too wide as well as too narrow."], "caution": "Some of these results are doubtful; see the notes after them.", "structure": {"cell": {"a": 8.429, "b": 8.431, "c": 7.268, "beta": 125.34}, "sites": [["Zn", "4a", 0, 0.1494, 0], ["Sn", "4a", 0.0378, 0.3886, 0.5008], ["Sb", "4a", 0.1316, 0.1097, 0.7513], ["P", "4a", 0.1564, 0.3652, 0.2499]], "relaxed_in": "r²SCAN+rVV10", "starting_structure": "a calculated one from the Open Quantum Materials Database", "slab": {"atoms": 32, "thickness_A": 23.7, "surface_cell": {"a": 5.96, "b": 5.96, "gamma": 90.0}}}, "values": {"mean_surface_energy_J_per_m2": null, "ionisation_energy_eV": null, "electron_affinity_eV": null}, "ground_state": {"method": "r²SCAN+rVV10", "program": "dft", "energy_above_hull_meV_per_atom": 24, "magnetic_order": "none"}, "notes_on_the_results": {"notes": ["As cut, the slab has an electric field inside, from a polar cut or from charge that passes between its sides, and it wasn't relaxed. Another termination of this face needn't have one. Such a field tilts a slab's levels, and makes its energy depend on its thickness. So its figures are unreliable, and none is given as a value."], "on_the_method": {"known_error": "None applies, since it gives no value."}}, "run_times": {"this_property": ["The learned potential PET-OMat, first guess at the structure, which DFT may not use (8 atoms): 9 s on 4 vCPUs (Intel Xeon).", "The learned potential PET-OMat, screening and relaxations of candidate slabs, 5 runs (at most 128 atoms): from 41 s (1 face) to 5.3 min (14 faces) on 16 vCPUs (AMD EPYC), summing to 9.4 min.", "r²SCAN+rVV10 single point, 20 runs: from 23 s (24 atoms, 12 k-points, cell with vacuum) to 5.5 min (64 atoms, 50 k-points, cell with vacuum) on 16 vCPUs, summing to 33 min.", "r²SCAN+rVV10 single point, 15 runs: from 18 s (8 atoms, 140 k-points) to 4.0 min (48 atoms, 15 k-points, cell with vacuum) on 4 vCPUs, summing to 18 min.", "r²SCAN+rVV10 single point, 5 runs (cell with vacuum): from 4 s (48 atoms, 12 k-points) to 12 s (64 atoms, 50 k-points) on one H100 GPU, summing to 33 s.", "r²SCAN+rVV10 relaxation in a fixed cell (24 atoms, 16 k-points, cell with vacuum, 6 steps): 3.1 min on 4 vCPUs (Intel Xeon 6975P-C).", "r²SCAN+rVV10 relaxation in a fixed cell, 7 runs (cell with vacuum): from 19 s (24 atoms, 16 k-points, 5 steps) to 98 s (64 atoms, 8 k-points, 6 steps) on 16 vCPUs, summing to 7.2 min.", "r²SCAN+rVV10 relaxation in a fixed cell, 3 runs (8 k-points, cell with vacuum): from 6 s (48 atoms, 6 steps) to 7 s (64 atoms, 7 steps) on one H100 GPU, summing to 20 s.", "HSE06 single point with band energies (8 atoms, 75 k-points, bands at 4 k-points): 28 s on 16 vCPUs (AMD EPYC).", "r²SCAN+rVV10 single point with band energies, 2 runs (8 atoms, bands at 1 k-point): 12 s (75 k-points) and 14 s (100 k-points) on 4 vCPUs (Intel Xeon).", "r²SCAN+rVV10 single point with band energies, 4 runs (cell with vacuum): from 76 s (40 atoms, 16 k-points, bands at 20 k-points) to 4.9 min (64 atoms, 15 k-points, bands at 22 k-points) on 16 vCPUs (Intel Xeon), summing to 11 min.", "HSE06 single point, 5 runs (cell with vacuum): from 98 s (24 atoms, 12 k-points) to 5.2 min (48 atoms, 6 k-points) on 16 vCPUs (Intel Xeon), summing to 16 min.", "Together these used 22 vCPU-hours and 52 s of an H100.", "These runs were for 8 cuts of its faces together."]}}